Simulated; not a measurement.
{"what": "The least recoil energy that knocks F off a surface, as in sputtering and in the ion step of plasma atomic layer etching", "surface": "α-cristobalite SiO₂(101) with 4.9 F per nm²", "kick": "It's given to the F atom, 25° from the outward normal, towards one azimuth that was drawn at random from those with no atom straight ahead.", "series": "Other records change the material, its ending, the modifier, its coverage, the kicked atoms or the angle.", "method": "Born–Oppenheimer molecular dynamics in plane-wave PAW DFT, with r²SCAN in VASP, a cutoff of 400 eV and no dipole correction. It has Γ alone, Gaussian smearing of 0.08 eV, whose free energy it follows, and the PAW files F, H, O and Si.", "search": "The kicked atoms are given one common velocity, and the rest start still, at 0 K. Velocity Verlet moves them on VASP's forces, with no thermostat and a time step that keeps each move under about 0.1 Å. As bonds stretch, the electrons are solved again from spin-polarised starts, and a lower state is taken. A trial near the threshold then goes back to about where that state became the lower. The energy that it still gains is added to the outward motion of the kicked atoms and their ligands. A trial ends once the leading atom has turned back, or has come clear, with whatever it carries, by 2.5 Å more than the covalent radii's sum and at least 4 Å, or by 0.8 Å less once it's over the whole slab and pulled by under 0.2 eV/Å. One that does neither in 1.6 ps or 700 steps, or that nears the slab's next image, counts as not leaving. One that is clear counts as leaving if it has energy to spare. That is its kinetic energy along the normal, less the binding that remains and the numerical drift of the total energy, of which a hot molecule, or one with atoms that weren't kicked, is charged only its rise's share. The binding comes from the slab and the fragment calculated apart, each neutral and as it stands. Kicks are tried until one that takes it off and one that doesn't lie within 6%. That assumes that a stronger kick never does less, which can fail where the atom runs into others or can take them with it. Where that seemed likely, a weaker kick was tried too.", "limits": "This is one site and one direction, and counts only the first flight. What leaves is taken to be neutral, and the electrons stay in their lowest state that was found. Their total spin is free to change, which a real flight may be too quick for, and would then cost more. There are no vibrations, which would spread the threshold, and no spin–orbit coupling, which would lower it for a heavy open-shell atom. It isn't the ion energy at which sputtering begins, since an ion passes on only part of its energy, and that has to be turned outwards.", "check_against_measurements": "Three thresholds in r²SCAN were checked against electron-beam damage. A threshold's largest part is the energy to free an atom, which was checked by 24 elements' cohesive energies, without zero-point or spin–orbit terms. In r²SCAN those are a mean of 0.36 eV (6%) off, and the differences between elements 0.51 eV (25%), of which 94% have the right sign. The three thresholds meet the marks that were set beforehand, and those differences miss theirs, of 20%. Neither check has a surface of this sort, so it's unchecked.", "slab": "F₈H₈O₅₆Si₃₂, over 163 Å². The slab was cut from the bulk crystal, with two sheets of tetrahedra. Its lowest layers are held at the bulk's places, and their cut bonds are capped with H. Its top was annealed with the learned potential PET-MAD-S 1.6, and r²SCAN+rVV10 then chose among several forms. Its lattice is r²SCAN+rVV10's, from our DFT code. Its free atoms were relaxed in r²SCAN in VASP, to a largest force of 0.04 eV/Å.", "threshold_in_r²SCAN": {"eV": 8.07, "between_eV": [7.693, 8.116], "found": "where the spare energy vanishes, by interpolation", "the_F_leaves_just_above_it_as": "F", "ratio_to_the_frozen_removal_energy": 1.14}, "the_kicked_atoms": {"about": "In r²SCAN, before the kick. Bonds are judged by distance, up to 1.25 times the covalent radii's sum, but none is counted between a compound's cations, and only one for an H on a non-metal. Bader's charges scatter by about 0.1 e between like atoms.", "kicked_mass_Da": 19.0, "depth_of_the_F_under_the_highest_atom_Å": 0.0, "bonds_to_the_rest_Å": {"F–Si": [1.57]}, "Bader_charges_e": {"the_kicked_F": -0.83, "mean_of_the_atoms_that_hold_it": {"Si": 3.24}}, "the_slab's_gap_on_these_k_points_eV": 7.09}, "frozen_removal_energy": {"about": "The energy to take the kicked atoms far away with every atom frozen, theirs and the slab's, as single points on the r²SCAN structure. The slab and the free atoms are each neutral, and each the lowest that a few starting spins led to. The other methods start from r²SCAN's electronic states, and only rVV10 has long-range dispersion. Nothing relaxes, so it's more than a desorption energy.", "eV": {"r²SCAN": 7.06, "r²SCAN+rVV10": 7.1, "PBEsol": 7.38, "RPBE": 6.74, "HSE06": 6.93}, "the_methods": "agree that it costs energy", "spread_eV": 0.64, "spread_%_of_r²SCAN's": 9.1, "moments_in_r²SCAN_μB": {"free F": 1, "the slab that is left": 1.0}}, "trials_in_r²SCAN": [{"kick_eV": 7.693, "outcome": "F comes clear, but would fall back", "after_fs": 94, "steps_calculated": 45, "highest_rise_Å": 2.67, "kinetic_energy_along_the_normal_eV": 0.12, "binding_that_remains_eV": 0.28, "spare_eV": -0.24, "gained_by_changes_of_spin_state_eV": 0.03, "drift_of_the_total_energy_%_of_the_kick": 1.1}, {"kick_eV": 8.116, "outcome": "F leaves", "after_fs": 71, "steps_calculated": 39, "highest_rise_Å": 2.73, "kinetic_energy_along_the_normal_eV": 0.53, "binding_that_remains_eV": 0.41, "spare_eV": 0.03, "gained_by_changes_of_spin_state_eV": 0.04, "drift_of_the_total_energy_%_of_the_kick": 1.0}, {"kick_eV": 11.24, "outcome": "F leaves", "after_fs": 37, "steps_calculated": 32, "highest_rise_Å": 2.58, "kinetic_energy_along_the_normal_eV": 3.36, "binding_that_remains_eV": 0.23, "spare_eV": 3.05, "gained_by_changes_of_spin_state_eV": 0.2, "drift_of_the_total_energy_%_of_the_kick": 0.7}], "the_slowest_flight_that_left": {"about": "In r²SCAN, after the kick of 8.116 eV. The rise, the kinetic energy and the pull are along the normal, for the centre of mass of the kicked atoms with any ligands that hung on them, less any that have broken away. Their moment is that within the PAW spheres, which hold only part of it.", "columns": ["fs", "rise_Å", "kinetic_energy_eV", "the_cell's_potential_energy_eV", "pull_back_eV_per_Å", "moment_μB"], "rows": [[7.41, 0.56, 4.44, 2.6, 4.73, 0.0], [15.56, 1.04, 2.5, 4.76, 3.42, 0.0], [26.57, 1.51, 1.34, 6.16, 1.6, 0.49], [43.82, 2.06, 0.79, 6.81, 0.63, 0.62], [61.56, 2.52, 0.58, 7.26, 0.31, 0.62]], "hardest_pull_eV_per_Å": 4.96, "at_a_rise_of_Å": 0.4, "as_F_comes_clear": {"angle_from_the_normal_deg": 28, "kinetic_energy_of_its_sideways_motion_eV": 0.14, "kinetic_energy_of_the_slab_eV": 0.19, "largest_move_of_an_atom_of_the_slab_Å": 0.48}}, "least_energy_of_a_particle_that_could_give_the_kick": {"about": "By the kinematics of one elastic head-on collision, from the r²SCAN threshold. They hold only for one direct hit from behind the atom, as by an electron that has crossed a thin foil, and aren't thresholds for a plasma's ions.", "an_ion_eV": {"He": 14.0, "Ne": 8.08, "Ar": 9.24, "Kr": 13.4, "Xe": 18.3}, "an_electron_keV": 65.7}, "tests_of_the_method": {"The frozen removal energy in r²SCAN on a shifted 2×2 mesh": {"eV": 7.06, "difference_eV": 0.0, "difference_%": 0.0}}, "structure": {"about": "In Å, with atoms counted from 0.", "cell": [[12.857, 0.0, 0.0], [-2.052, 12.692, 0.0], [0.0, 0.0, 22.2]], "symbols": ["O", "O", "O", "O", "Si", "Si", "Si", "Si", "O", "O", "O", "O", "Si", "Si", "Si", "Si", "O", "O", "O", "O", "O", "O", "O", "O", "Si", "Si", "Si", "Si", "O", "O", "O", "O", "Si", "Si", "Si", "Si", "O", "O", "O", "O", "O", "O", "O", "O", "O", "O", "O", "O", "O", "O", "O", "O", "Si", "Si", "Si", "Si", "O", "O", "O", "O", "Si", "Si", "Si", "Si", "O", "O", "O", "O", "O", "O", "O", "O", "Si", "Si", "Si", "Si", "O", "O", "O", "O", "Si", "Si", "Si", "Si", "O", "O", "O", "O", "H", "H", "H", "H", "H", "H", "H", "H", "F", "F", "F", "F", "F", "F", "F", "F"], "positions": [[7.535, 10.621, 3.332], [5.86, 1.102, 3.332], [11.262, 7.448, 3.332], [2.133, 4.275, 3.332], [8.264, 12.061, 3.355], [6.589, 2.542, 3.355], [-0.866, 8.888, 3.355], [2.862, 5.715, 3.355], [9.266, 0.518, 3.774], [5.539, 3.691, 3.774], [10.942, 10.037, 3.774], [1.812, 6.864, 3.774], [3.929, 9.813, 3.843], [2.254, 0.294, 3.843], [7.656, 6.64, 3.843], [11.383, 3.467, 3.843], [5.402, 9.162, 3.898], [1.675, 12.335, 3.898], [9.129, 5.989, 3.898], [0.0, 2.816, 3.898], [4.058, 11.358, 4.29], [2.383, 1.84, 4.29], [7.785, 8.186, 4.29], [11.512, 5.013, 4.29], [6.907, 9.536, 4.345], [5.232, 0.017, 4.345], [10.634, 6.363, 4.345], [1.505, 3.19, 4.345], [9.48, 12.096, 4.414], [7.806, 2.577, 4.414], [0.351, 8.923, 4.414], [4.078, 5.75, 4.414], [9.104, 1.719, 4.848], [5.376, 4.892, 4.848], [10.778, 11.238, 4.848], [1.649, 8.065, 4.848], [2.952, 9.021, 4.866], [-0.775, 12.194, 4.866], [6.68, 5.848, 4.866], [10.407, 2.675, 4.866], [6.927, 10.151, 5.842], [5.252, 0.632, 5.842], [10.654, 6.978, 5.842], [1.525, 3.805, 5.842], [8.911, 1.137, 6.343], [5.183, 4.31, 6.343], [10.585, 10.656, 6.343], [1.456, 7.483, 6.343], [5.642, 8.456, 7.355], [1.915, 11.628, 7.355], [9.368, 5.283, 7.354], [0.239, 2.109, 7.354], [6.388, 9.889, 7.339], [4.713, 0.369, 7.339], [10.115, 6.715, 7.339], [0.985, 3.542, 7.339], [5.351, 11.046, 7.769], [3.676, 1.527, 7.768], [9.078, 7.873, 7.769], [-0.052, 4.7, 7.768], [9.51, 1.283, 7.84], [5.782, 4.456, 7.84], [-1.671, 10.801, 7.839], [2.055, 7.628, 7.839], [10.981, 0.626, 7.92], [7.252, 3.798, 7.92], [-0.201, 10.144, 7.919], [3.526, 6.971, 7.919], [2.195, 9.178, 8.269], [-1.532, 12.352, 8.267], [5.922, 6.006, 8.268], [9.649, 2.833, 8.267], [5.033, 7.341, 8.342], [1.306, 10.514, 8.342], [8.76, 4.168, 8.341], [12.488, 0.995, 8.341], [7.604, 9.926, 8.399], [5.929, 0.407, 8.399], [11.33, 6.752, 8.399], [2.201, 3.579, 8.399], [5.178, 12.255, 8.824], [3.503, 2.736, 8.824], [8.905, 9.082, 8.824], [-0.224, 5.908, 8.823], [8.53, 0.507, 8.854], [4.802, 3.68, 8.854], [10.206, 10.026, 8.853], [1.076, 6.852, 8.853], [8.755, 12.333, 2.0], [7.08, 2.814, 2.0], [-0.375, 9.16, 2.0], [3.353, 5.987, 2.0], [3.405, 9.703, 2.474], [1.73, 0.184, 2.474], [7.132, 6.53, 2.474], [10.859, 3.357, 2.474], [5.067, 7.907, 9.816], [1.34, 11.08, 9.816], [8.796, 4.734, 9.816], [12.526, 1.561, 9.815], [4.957, 11.688, 10.276], [3.282, 2.167, 10.275], [8.684, 8.515, 10.275], [-0.445, 5.34, 10.275]], "held_atoms": [0, 1, 2, 3, 4, 5, 6, 7, 8, 9, 10, 11, 12, 13, 14, 15, 16, 17, 18, 19, 20, 21, 22, 23, 24, 25, 26, 27, 28, 29, 30, 31, 88, 89, 90, 91, 92, 93, 94, 95], "kicked_atoms": [100], "direction_of_the_kick": [-0.078, -0.415, 0.906], "moves_of_over_0.2_Å_by_the_end_of_the_trial_at_8.116_eV": {"O 56": [-0.04, -0.25, 0.42], "O 77": [-0.12, -0.22, 0.29], "Si 80": [0.0, -0.09, 0.22], "F 100": [-0.12, -1.36, 2.73]}}, "run_times": ["r²SCAN relaxation in VASP (104 atoms): 497 s on 32 vCPUs (AMD EPYC).", "single point in VASP (r²SCAN), 7 runs (103 to 104 atoms): 70 to 1,332 s each on 32 vCPUs (AMD EPYC).", "single points of a free atom or molecule in VASP, in several spin states (r²SCAN) (1 atoms): 45 s on 16 vCPUs (AMD EPYC).", "a leg of a r²SCAN trajectory in VASP, 3 runs (104 atoms): 2,489 to 3,837 s each on 32 vCPUs (AMD EPYC, Intel Xeon).", "single points in VASP (r²SCAN, r²SCAN+rVV10, PBEsol, RPBE), 2 runs (103 to 104 atoms): 120 to 203 s each on 32 vCPUs (AMD EPYC).", "single points of a free atom or molecule in VASP, in several spin states (r²SCAN, r²SCAN+rVV10, PBEsol, RPBE) (1 atoms): 59 s on 16 vCPUs (AMD EPYC).", "r²SCAN single point in VASP, with Bader's charges by critic2 (104 atoms): 110 s on 32 vCPUs (AMD EPYC).", "single points in VASP (r²SCAN, HSE06), 2 runs (103 to 104 atoms): 410 to 663 s each on 32 vCPUs (AMD EPYC).", "single points of a free atom or molecule in VASP, in several spin states (r²SCAN, HSE06) (1 atoms): 47 s on 16 vCPUs (AMD EPYC)."]}